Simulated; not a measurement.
{"step": "N• + H₂ → N–H + H", "site": "a dangling bond on N, backed by three Ga", "place": "0.7 Å into the GaN from interface 2, GaN(1-100) under SiO₂", "stack": "SiO₂ on GaN(1-100)", "series": ["the step X• + H₂ → X–H + H (X is the site's own atom), at the dangling bonds in a stack of SiO₂ on GaN(1-100)"], "model": "The clean cell has 269 atoms and is 12.7 × 10.4 Å in the plane. It repeats 13 Å of GaN and 12 Å of amorphous SiO₂, with no vacuum. In the plane the GaN has r²SCAN's lattice constant (a = 3.184 Å). The film is one small, fully bonded network of about 2.2 g/cm³, which stands in for the glass. Each face has seven Ga–O and seven N–Si bonds to the film. The cell is one of 48 networks that were annealed by switching bonds under a model of springs, with four H atoms on chosen sorts of site. The learned potential PET-MAD relaxed the lowest, and r²SCAN chose among eight for a low energy, a clean gap, a small field in the channel and a usual density. The cell was aged until 47 anneals and pushes with PET-MAD proposed nothing that r²SCAN put 0.01 eV lower. r²SCAN then relaxed its atoms and its period. A real interface has many local structures, and this is only one.", "method": "Plane-wave PAW DFT in our DFT code, with waves that fade out about a cutoff of 510 eV and end at 561, the one k-point (¼, ¼, ¼) and 0.01 eV of Gaussian smearing. A model of springs sketched routes for this step, with its possible partners and the sides from which they meet. PET-MAD and another learned potential followed those, and proposed 4 routes. The meta-GGA r²SCAN took a single point at each one's top, and relaxed the ends of the lowest 3, with all atoms free in a fixed lattice. It ran a climbing-image nudged elastic band of five inner images on 3 of them, and the one with about the lowest top is given, with a preference for the named bonds and for low ends. The screened hybrid HSE06 then relaxed that route's ends and band again. The values in the double range-separated hybrid HISS and the long-range corrected hybrid LC-ωPBE are single points on HSE06's structures. The values in r²SCAN+rVV10 and the GGA RPBE are single points on r²SCAN's structures. The periodic images of each stage's fitted dipole are removed by this study's own model of layered dielectrics. Every functional's start, top and end were solved with a search for lower electronic states. This is one step at one site of one model, and another mechanism can be lower. The energies have no vibrations, tunnelling or temperature.", "known_errors": "Against 10 measured activation energies of H₂'s reaction with dangling bonds and of the H's loss, with zero-point terms, HSE06 was 0.35 eV off on average (16% of their size). That missed our marks, but beat predicting no change between like cases. The others' mean misses were: HISS 0.36 eV (17%), r²SCAN 0.39 eV (18%). At the Si and Ge of a channel, its barriers counted from H₂ in the gas were on average 0.33 eV too low (21%), and its energies to free an H atom 0.48 eV too high (18%). Some of the measured barriers count from H₂ dissolved in the oxide, which could move that first error by 0.1 eV (6%) either way. Those are all in Si, SiGe, SiC or SiO₂, and no other material's, passivant's or step's energy was checked. In 162 cases drawn at random, a wider search from another seed found a top over 0.1 eV lower in r²SCAN for 11, by up to 1.05 eV (65% of its barrier). In 124 cases, VASP's r²SCAN barrier on the same structures differed by 0.01 eV on average (0.9%). A site alone was relaxed once from the clean stack's structure, with no search for lower forms. ", "conventions": "The reaction energy is the end's less the start's. Each is this route's own local minimum, with the reactants or the products side by side, and their lowest form can lie well under it. Atoms keep their numbers in the clean stack, but for added ones and the site's own H, which follow those, and z runs across the layers. Each near atom is given in one periodic image, so a bond may cross the cell's edge. An IAO charge is an atom's charge in our DFT code's intrinsic atomic orbitals.", "bonds_in_HSE06": {"broken": ["H270–H271"], "formed": ["N2–H270"]}, "barrier_eV": {"HSE06": 0.22, "HISS": 0.3, "LC-ωPBE": 0.3, "r²SCAN": 0.2, "r²SCAN+rVV10": 0.18, "RPBE": 0.32}, "reverse_barrier_eV": {"HSE06": 0.68, "HISS": 0.76, "LC-ωPBE": 0.83, "r²SCAN": 0.51, "r²SCAN+rVV10": 0.53, "RPBE": 0.53}, "reaction_energy_eV": {"HSE06": -0.46, "HISS": -0.47, "LC-ωPBE": -0.53, "r²SCAN": -0.32, "r²SCAN+rVV10": -0.35, "RPBE": -0.21}, "eV over the neutral dangling bond alone and H₂ in the gas": {"start": {"HSE06": 0.0, "HISS": -0.01, "LC-ωPBE": 0.02, "r²SCAN": -0.04, "r²SCAN+rVV10": -0.13, "RPBE": 0.09}, "top": {"HSE06": 0.22, "HISS": 0.28, "LC-ωPBE": 0.31, "r²SCAN": 0.16, "r²SCAN+rVV10": 0.05, "RPBE": 0.4}, "end": {"HSE06": -0.46, "HISS": -0.48, "LC-ωPBE": -0.51, "r²SCAN": -0.36, "r²SCAN+rVV10": -0.48, "RPBE": -0.13}}, "eV over the neutral passivated site alone and a free H atom": {"start": {"HSE06": 0.47, "HISS": 0.47, "LC-ωPBE": 0.55, "r²SCAN": 0.23, "r²SCAN+rVV10": 0.18, "RPBE": 0.29}, "top": {"HSE06": 0.69, "HISS": 0.77, "LC-ωPBE": 0.85, "r²SCAN": 0.43, "r²SCAN+rVV10": 0.36, "RPBE": 0.61}, "end": {"HSE06": 0.01, "HISS": 0.0, "LC-ωPBE": 0.02, "r²SCAN": -0.08, "r²SCAN+rVV10": -0.16, "RPBE": 0.08}}, "reaction_energy_between_the_separated_parts_eV": {"HSE06": -0.47, "HISS": -0.48, "LC-ωPBE": -0.53, "r²SCAN": -0.27, "r²SCAN+rVV10": -0.31, "RPBE": -0.21}, "agreement_of_the_functionals": {"spread_of_the_barrier": "0.14 eV, or 64% of HSE06's barrier", "all_give_the_reaction_energy_one_sign": true}, "paths": {"HSE06": {"distance_along_it_angstrom": [0.0, 1.5, 2.8, 4.38, 5.83, 6.6, 7.55], "uncorrected_energy_eV": [0.0, 0.01, 0.0, 0.01, 0.22, -0.42, -0.46], "lengths_angstrom": {"N2–H270": [3.72, 4.18, 3.87, 2.73, 1.5, 1.03, 1.02], "H270–H271": [0.74, 0.74, 0.74, 0.75, 0.81, 1.83, 2.68]}}, "r²SCAN": {"distance_along_it_angstrom": [0.0, 0.97, 1.94, 3.33, 4.15, 5.16, 6.29], "uncorrected_energy_eV": [0.0, 0.01, 0.01, 0.0, 0.05, 0.2, -0.32], "lengths_angstrom": {"N2–H270": [4.55, 4.37, 3.91, 2.93, 2.27, 1.5, 1.03], "H270–H271": [0.74, 0.74, 0.74, 0.74, 0.75, 0.82, 2.17]}}}, "hydrogen's_vibrations_in_r²SCAN": {"moving_atoms_with_all_others_held": ["H270", "H271"], "harmonic_modes_per_cm": {"start": [69, 89, 115, 232, 249, 4402], "top": ["452i", 229, 268, 748, 788, 2807], "end": [99, 152, 201, 935, 984, 3241], "H₂ in the gas": [4437]}, "zero_point_energy_to_add_eV": {"barrier": {"H": -0.02, "D": -0.014}, "top_over_H₂_in_the_gas": {"H": 0.03, "D": 0.02}, "reverse_barrier": {"H": -0.048, "D": -0.034}, "reaction_energy": {"H": 0.028, "D": 0.02}}}, "rates": {"about": "Estimates as (kT/h) exp(−barrier/kT), with any zero-point term above, and with no entropy or tunnelling. They are for atoms that already lie as at that end, so the supply of a reactant isn't in them. A barrier under 0.15 eV has none, nor has a path with no top between its ends, or an end that is held or that lies over a dip. The isotope ratio is from the harmonic partition functions of the modes above. An error of 0.1 eV is a factor of 18 at 125 °C, and of 6 at 400 °C.", "forward at 125 °C": {"log10_per_second": {"HSE06": 10.4, "HISS": 9.4, "LC-ωPBE": 9.4, "r²SCAN": 10.6, "r²SCAN+rVV10": 10.9, "RPBE": 9.1}, "spread_in_decades": 1.8, "rate_over_that_with_D_for_every_moving_H": 2.5}, "forward at 400 °C": {"log10_per_second": {"HSE06": 11.6, "HISS": 11.1, "LC-ωPBE": 11.1, "r²SCAN": 11.8, "r²SCAN+rVV10": 11.9, "RPBE": 10.9}, "spread_in_decades": 1.0, "rate_over_that_with_D_for_every_moving_H": 2.1}, "reverse at 125 °C": {"log10_per_second": {"HSE06": 4.9, "HISS": 3.9, "LC-ωPBE": 3.0, "r²SCAN": 7.1, "r²SCAN+rVV10": 6.8, "RPBE": 6.8}, "spread_in_decades": 4.1, "rate_over_that_with_D_for_every_moving_H": 2.0}, "reverse at 400 °C": {"log10_per_second": {"HSE06": 8.4, "HISS": 7.8, "LC-ωPBE": 7.3, "r²SCAN": 9.7, "r²SCAN+rVV10": 9.5, "RPBE": 9.5}, "spread_in_decades": 2.4, "rate_over_that_with_D_for_every_moving_H": 1.7}}, "electrons_in_HSE06": {"gap of GaN, eV": 3.21, "start": {"iao_charges": {"H270": 0.01, "H271": -0.01, "N2": -0.56}, "hirshfeld_spins": {"N2": 0.79}, "localised orbitals over the valence edge of GaN": [{"eV": 2.01, "spin": "down", "filling": 0.0, "largest_shares": {"N2": 0.72}}]}, "top": {"iao_charges": {"H270": 0.04, "H271": 0.1, "N2": -0.66}, "hirshfeld_spins": {"N2": 0.56, "H271": 0.22}, "localised orbitals over the valence edge of GaN": [{"eV": 2.36, "spin": "down", "filling": 0.0, "largest_shares": {"N2": 0.47, "H271": 0.24, "H270": 0.09}}]}, "end": {"iao_charges": {"H270": 0.33, "H271": 0.01, "N2": -0.83}, "hirshfeld_spins": {"H271": 0.88}, "localised orbitals over the valence edge of GaN": [{"eV": -0.67, "spin": "up", "filling": 1.0, "largest_shares": {"H271": 0.3}}]}}, "ends_in_HSE06": {"start": [{"atom": "H270", "bonds_angstrom": {"H271": 0.745}}, {"atom": "H271", "bonds_angstrom": {"H270": 0.745}}, {"atom": "N2", "bonds_angstrom": {"Ga19": 1.93, "Ga1": 1.936, "Ga25": 1.94}, "bond_angles_degrees": [115.2, 116.0, 116.4]}], "end": [{"atom": "H270", "bonds_angstrom": {"N2": 1.023}}, {"atom": "H271", "bonds_angstrom": {}}, {"atom": "N2", "bonds_angstrom": {"H270": 1.023, "Ga19": 1.952, "Ga1": 1.952, "Ga25": 1.964}, "bond_angles_degrees": [107.4, 107.5, 109.4, 110.3, 110.7, 111.4]}]}, "near_atoms_in_HSE06_angstrom": {"start": {"H271": [-0.35, -0.39, -1.37], "H270": [0.03, -1.02, -1.31], "N2": [-0.04, -0.4, 2.35], "O257": [-0.14, 2.47, 0.34], "O269": [2.82, -0.2, -0.7], "O223": [0.11, -3.14, 0.56], "Ga1": [-0.02, -2.32, 2.17], "O261": [-3.09, -0.22, -1.1], "Ga19": [-1.71, 0.36, 2.95], "Si190": [3.35, 0.63, 0.56], "Ga25": [1.57, 0.41, 3.09], "Ga3": [-0.03, 2.95, 2.08], "N14": [-3.27, -0.38, 1.9], "N7": [3.15, -0.25, 2.11], "Si177": [3.21, -0.09, -2.28], "O205": [2.46, -1.29, -3.01], "N20": [-1.62, 2.3, 3.07], "N27": [1.5, 2.34, 3.15], "N18": [-1.66, -2.91, 3.05], "N23": [1.56, -2.86, 3.17], "N35": [-1.66, -0.3, 4.84], "N36": [1.55, -0.27, 4.93]}, "top, those over 0.1 Å from the start": {"H271": [0.0, 0.0, 0.0], "H270": [-0.01, -0.12, 0.81]}, "end, those over 0.1 Å from the start": {"H271": [-0.15, -0.56, -1.43], "H270": [0.0, -0.01, 1.19], "N2": [-0.03, -0.34, 2.15]}}, "other_routes_in_r²SCAN": ["It came to the given one's energies again.", "Its top lies 0.61 eV over the given one's."], "run_times": ["r²SCAN relaxation in our DFT code (269 atoms): 61 s on 16 vCPUs (AMD EPYC).", "r²SCAN single point with a search for lower states in our DFT code, 4 runs (268 to 270 atoms): 144 to 372 s each on 16 vCPUs (AMD EPYC, Intel Xeon 6975P-C).", "sketches of the reaction's routes from a model of springs: 4 s on 2 vCPUs (Intel Xeon).", "searches for saddles and their ends with a learned potential, and not DFT (270 atoms): 58 s on one shared H100.", "r²SCAN single point in our DFT code, 4 runs (270 atoms): 97 to 250 s each on 16 vCPUs (AMD EPYC, Intel Xeon).", "r²SCAN relaxation of a reaction's end in our DFT code, 7 runs (268 to 270 atoms): 136 to 429 s each on 16 vCPUs (AMD EPYC, Intel Xeon).", "search of the reaction's routes with the learned potential PET-MAD (270 atoms): 685 s on 16 vCPUs (AMD EPYC).", "r²SCAN elastic band in our DFT code, 3 runs (270 atoms): 1,337 to 10,417 s each on 32 vCPUs (AMD EPYC, Intel Xeon).", "r²SCAN single point with a search for lower states in our DFT code (270 atoms): 16 s on one H100.", "HSE06 relaxation in our DFT code (269 atoms): 459 s on 16 vCPUs (AMD EPYC).", "HSE06 single point with a search for lower states in our DFT code (269 atoms): 43 s on one H200.", "HSE06 relaxation of a reaction's end in our DFT code, 3 runs (268 to 270 atoms): 22 to 50 s each on one H100.", "HSE06 elastic band in our DFT code (270 atoms): 273 s on one H100.", "HSE06 single point with a search for lower states in our DFT code, 4 runs (268 to 270 atoms): 45 to 49 s each on one H100.", "HISS single point with a search for lower states in our DFT code, 4 runs (268 to 270 atoms): 56 to 63 s each on one H100.", "HISS single point with a search for lower states in our DFT code (269 atoms): 66 s on one H200.", "RPBE single point with a search for lower states in our DFT code, 5 runs (268 to 270 atoms): 110 to 586 s each on 16 vCPUs (AMD EPYC, Intel Xeon).", "r²SCAN+rVV10 single point with a search for lower states in our DFT code, 5 runs (268 to 270 atoms): 142 to 559 s each on 16 vCPUs (AMD EPYC, Intel Xeon).", "LC-ωPBE single point with a search for lower states in our DFT code, 4 runs (268 to 270 atoms): 86 to 103 s each on one H100.", "LC-ωPBE single point with a search for lower states in our DFT code (269 atoms): 87 s on one H200.", "r²SCAN displacements of hydrogen in our DFT code, 3 runs (270 atoms): 1,023 to 1,400 s each on 16 vCPUs (AMD EPYC, Intel Xeon 6975P-C)."]}